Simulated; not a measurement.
{"formula": "ZnInGaO4", "space_group": "R3m", "property": "point defect", "of": {"defect": "Pb on Ga's site"}, "method": {"name": "DD-RSH-CAM supercell at one k-point, with the atoms relaxed from where r²SCAN left them after a search in PBEsol, and corrected for its size, with r²SCAN's changes of energy in a larger supercell of 175 atoms", "program": "VASP 6.6.1, with our DFT code for the band gap and the permittivities, and pydefect 0.10.1 for the correction", "known_error": "This sort of defect wasn't checked systematically, but donors' levels deeper than 0.1 eV were 0.4 eV from measured ones on average, and anion vacancies' 0.2 eV; those tests had no larger supercell and no relaxation in the hybrid. This method failed a later check on impurities of many sorts, though it would have passed without the cases in Ge. It missed 6 of 24 measured levels, and we allowed at most a fifth. With each missed one put at a band edge, it was off by 19% of the gap on average, and a guess of mid-gap by 28%. That leaves out 82 more, which it hadn't settled or hadn't been run for. Of the 17 in hosts other than Ge it missed 3, and was off by 14%, against that guess's 25%."}, "notes": ["Charges from +1 to −1 were calculated, in a supercell of 63 atoms whose images lie 9.9 Å apart. There, at one mean-value k-point, away from Γ, VASP relaxed twelve defect structures with PBEsol, and then, with r²SCAN, the best at each charge that the defect held. A relaxation stops, often at its first step in the second functional, once it is predicted to gain under 4 meV more in the first or 8 meV in the second, and that gain is counted. One that runs out of steps may have up to 50 meV left. The size correction (after Kumagai and Oba) uses a static permittivity of 9.4 to 13.0 by axis.", "Spin–orbit coupling is left out, and could move a level in the 6p shell of Pb by half an eV or more, though hardly one in its 6s shell.", "Only the nearest neighbours are listed, so longer bonds may be left out.", "The remaining notes are on the crystal's structure and ground state.", "The gap of an oxide of Zn, Cd, In or tetravalent Sn in r²SCAN is often half the real one."], "caution": "Some of these results are doubtful; see the notes after them.", "structure": {"cell": {"a": 3.311, "c": 25.764}, "sites": [["Zn", "3a", 0, 0, 0], ["In", "3a", 0, 0, 0.2157], ["Ga", "3a", 0, 0, 0.4316], ["O", "3a", 0, 0, 0.0977], ["O", "3a", 0, 0, 0.3553], ["O", "3a", 0, 0, 0.5074], ["O", "3a", 0, 0, 0.9235]], "relaxed_in": "r²SCAN", "starting_structure": "a calculated one from the Materials Project"}, "values": {"host_band_gap_eV": 4.47, "stable_charges": [1, 0, -1], "further_charges_may_be_stable": true, "transition_levels": [{"charges": "+1/0", "above_valence_band_eV": 3.69, "below_conduction_band_eV": 0.78}, {"charges": "0/-1", "above_valence_band_eV": 3.83, "below_conduction_band_eV": 0.64}], "capture_of_a_carrier": {"charge_before": 0, "captures": "hole", "zero_phonon_line_eV": 3.69, "relaxation_energy_eV": 1.01, "mean_phonon_energy_meV": 72, "huang_rhys_factor": 14.0, "classical_barrier_to_nonradiative_capture_eV": 1.76, "emission_peak_if_radiative_eV": 2.67, "emission_width_at_300_K_eV": 0.68}}, "ground_state": {"method": "r²SCAN", "program": "our DFT code", "energy_above_hull_meV_per_atom": 22, "magnetic_order": "none"}, "notes_on_the_results": {"notes": ["VASP then relaxed the perfect cell and four of the defect's structures in DD-RSH-CAM, on the same lattice. The perfect cell's atoms moved by up to 0.02 Å, which gained 0.05 eV, and the defect's structures were given the same moves beforehand. The valence-band top is the perfect cell's highest level, moved by r²SCAN's step from its k-point to the true top. The gap of 4.47 eV is DD-RSH-CAM's by our DFT code on r²SCAN's structure, plus the 0.05 eV by which relaxing widened it at the cell's k-point. DD-RSH-CAM's share of exact exchange falls from 100% at short range to 24% at long range, which is the inverse of the crystal's electronic permittivity, and is half way between at 0.3 Å.", "With r²SCAN, VASP also relaxed the states that are stable or nearly so in a larger supercell, of 175 atoms whose images lie 12.8 Å apart, and corrected them likewise. That changed their energies by −0.09 eV at +1, −0.13 eV at 0 and −0.22 eV at −1. DD-RSH-CAM wasn't run in that cell, and its energies at those charges are given the same changes.", "As the Fermi level rises through the gap, the defect's charge goes from +1 to 0, then −1. (+1/0) lies 3.69 eV above the valence-band top and 0.78 eV below the conduction-band bottom. (0/−1) lies 3.83 eV above the valence-band top and 0.64 eV below the conduction-band bottom.", "Counting from the valence-band top, the study from r²SCAN's energies, in HSE06's gap of 3.0 eV, has (+1/0) at 2.07 eV. That puts (+1/0) 0.93 eV below HSE06's conduction-band bottom. That study's energy at a charge of 0 isn't plain r²SCAN's, whose self-interaction tends to spread a carrier. The trapped electron's energy is taken from its orbital, as calculated in the same structure without that carrier. Not all of that study's levels are settled.", "At a charge of +1, it has 5 O at 2.06 Å, where Ga had 5 O at 1.91 to 1.96 Å. At a charge of 0, with one unpaired electron and 57% of the atoms' spin on one Pb and two O, it has 5 O at 2.14 to 2.20 Å, where Ga had 5 O at 1.91 to 1.96 Å. At a charge of −1, it has 5 O at 2.25 to 2.39 Å, where Ga had 5 O at 1.91 to 1.96 Å.", "The defect's own relaxation in DD-RSH-CAM gained 0.04 eV at +1, 0.02 eV at 0 and 0.02 eV at −1. With self-interaction taken out, the study in r²SCAN traps an electron 0.93 eV from the conduction-band bottom, at a charge of 0. Methods can differ by half an eV or more on such a carrier, even on one structure.", "At a charge of 0 the defect can capture a hole from the valence-band top, which frees 3.69 eV. The atoms then move, by 1.3 amu^½ Å in mass-weighted distance, and give 1.01 eV to phonons, so the emission peaks at 2.67 eV. Of that relaxation, 0.34 eV is the correction for the cell's size, mostly for the ions' polarisation beyond it. The motion and its forces are only those within the cell. By the forces that set off that motion, the phonons' mean energy is 72 meV, and so the Huang–Rhys factor is 14. That makes the band 0.64 eV wide at half its height in the cold, and 0.68 eV at 300 K. The two states' parabolas cross 1.8 eV up, which is the classical barrier to capture without light. Any error in DD-RSH-CAM's gap passes into these energies. Stiff modes rule the phonons' mean energy, so the Huang–Rhys factor is a lower bound. This hybrid's light wasn't checked against measurement.", "No starting structure put a second electron into the first one's distortion, so a state with two may lie lower than any here, which would deepen its level or add one.", "The charge 0 is stable by only 0.07 eV, which is within this method's error, so it may not be stable at all. In our tests on nine oxides of Zn, Cd or main-group metals, DD-RSH-CAM's gap was always wider than the measured one, by 0.7 eV on average. So this gap may be too wide, and levels may lie nearer one edge or both than is given.", "The functionals r²SCAN and DD-RSH-CAM agree that this defect can turn positive (a donor level), but not on whether it can also turn negative (an acceptor level): in r²SCAN it is stable at a charge of +1 and 0; in DD-RSH-CAM at +1, 0 and −1. A level counts here however deep it is, and needn't dope the crystal. Further charges may be stable in each. The defect has no settled list of charges in HSE06. No level has a value in two of them. These results aren't independent: each hybrid starts from r²SCAN's structures and spins and tries no other charge, and r²SCAN takes HSE06's band edges.", "Across a series of dopants on Ga's site in this crystal, r²SCAN and HSE06 agree on the trend of the levels that both give as values. Among 9 dopants, 36 pairs of those levels have the same charges and lie at least 5% of the gap apart in some functional, and both put 36 of these pairs in the same order. That leaves out any level that one of them doesn't settle, on which they may agree less. On whether a dopant can turn positive, negative, both or neither anywhere in the gap, they agree for 14 of the 14 whose stable charges both give. DD-RSH-CAM has too few of those levels to be compared."]}, "run_times": {"this_property": ["Our DFT code, r²SCAN DFPT permittivity and Born charges with their ground state (7 atoms, 256 k-points, further k-points of its own for the field's response): 12 s on 16 vCPUs (AMD EPYC).", "Our DFT code, RPA@r²SCAN dielectric matrix at one q-point with its ground state (7 atoms, 16 k-points, 732 empty bands, 150 eV screening cutoff): 9 s on 4 vCPUs (AMD EPYC).", "Our DFT code, DD-RSH-CAM single point (7 atoms, 121 k-points): 15 s on 16 vCPUs (AMD EPYC).", "Our DFT code, DD-RSH-CAM's screened stand-in single point with band energies (7 atoms, 121 k-points, bands at 3 k-points): 36 s on 16 vCPUs (AMD EPYC).", "Our DFT code, r²SCAN single point (7 atoms, 121 k-points): 4 s on 4 vCPUs (AMD EPYC).", "Our DFT code, HSE06 single point with band energies (7 atoms, 121 k-points, bands at 3 k-points): 31 s on 16 vCPUs (AMD EPYC).", "Our DFT code, r²SCAN single point with band energies (7 atoms, 432 k-points, bands at 4 k-points): 5 s on 4 vCPUs (AMD EPYC).", "Our DFT code, r²SCAN DFPT Γ-point phonons, permittivity and Born charges with their ground state (7 atoms, 256 k-points, further k-points of its own for the field's response): 15 s on 16 vCPUs (AMD EPYC).", "pydefect, finite-size charge corrections, 23 runs: 2 to 6 s each on 4 vCPUs (AMD EPYC), summing to 58 s.", "Its runs, timed or not, include those on the perfect crystal, and the semilocal search for the defect's structures."]}}